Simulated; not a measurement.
{"series": "Crystals of Zn with 2 ligands bound by 1 Cl", "what_changes": "the ligands, or the crystal's form", "about": "These values are gathered from the members' own records, and the series may have further members that aren't given here. A pair of members is compared in the methods that have both. The methods disagree on it if two put it in opposite orders, each by more than any stated margin, and it's otherwise too close to tell if one is within that margin. Signs are counted likewise. A percentage is null where the mean size is within the margin. Agreement between methods doesn't show that they're right.", "quantities": [{"quantity": "the static energy of sublimation, in kJ/mol", "methods_and_checks": ["Plane-wave PAW DFT in VASP 6.6.1, at 520 eV, without spin–orbit coupling. rev-vdW-DF2 relaxed the crystal, with its cell and in its starting symmetry unless a mode at Γ proved clearly unstable, and the free molecule. r²SCAN-D4, r²SCAN+rVV10 and, in all but the dearest crystals, PBE0-D4 are single points on those structures. The compound is taken to stay this crystal and to evaporate whole: melting, other crystal forms, the loss of a ligand and decomposition weren't calculated, so a value doesn't show that it can be sublimed. In a check against measurements, rev-vdW-DF2 met our marks for enthalpies and temperatures, but missed our mark for changes between like compounds. They're mostly halides, carbonyls, cyclopentadienyls and β-diketonates, with no amide or alkoxide. Some vibrations, single points and gases' shapes were redone after its first scores. On 69 measured crystals the enthalpy's mean error was 13% in rev-vdW-DF2, 13% in r²SCAN-D4, 19% in r²SCAN+rVV10 and 11% in PBE0-D4, with biases of +8%, +3%, +17% and +3%. Part of that is the measurements', as two of one compound differ by 13% on average, in the 39 that have several. In rev-vdW-DF2 the change between 92 like pairs was off by 14 kJ/mol (81% of its mean size), with the right sign in 40 of the 53 changes of 10 kJ/mol or more. On 29, the kelvins at which a measured pressure is reached were off by 8%, 12%, 8% and 12%, in that order of methods, and the pressures by a mean 1.0, 1.6, 1.0 and 1.7 powers of ten. For the 16 metal-organics, hypothetical packings included, log10 of the calculated pressure over the measured one averaged +1.2, +1.9, +0.1 and +2.4, and 9 M(acac)3's entropies of sublimation were 12 to 20% too high, which r²SCAN+rVV10's high enthalpies offset. Hypothetical packings were off by 24% in 25 enthalpies and 15% in 6 temperatures, in rev-vdW-DF2. The worst temperature, ZrBr4's, was off by -44%."], "members": [{"member": "ZnCl2 in I-42d, COD 1538449", "note": "Its crystal is joined without end, and has no separate molecules. The series' name and static energies go by its monomer. A second DFT program, our DFT code, repeated 44 early crystals' static energies on the same structures. It differed by a mean 1.5% in r²SCAN+rVV10, but was always lower in rev-vdW-DF2: by 4 to 7% for compounds with carbon, and by up to 18% for halides.", "rev-vdW-DF2": 130.8, "r²SCAN-D4": 148.3, "r²SCAN+rVV10": 155.9, "PBE0-D4": 147.0}, {"member": "ZnCl2 in P2_1/c, COD 1528212", "note": "Its crystal is joined without end, and has no separate molecules. The series' name and static energies go by its monomer. A second DFT program, our DFT code, repeated 44 early crystals' static energies on the same structures. It differed by a mean 1.5% in r²SCAN+rVV10, but was always lower in rev-vdW-DF2: by 4 to 7% for compounds with carbon, and by up to 18% for halides.", "rev-vdW-DF2": 130.3, "r²SCAN-D4": 148.1, "r²SCAN+rVV10": 155.8, "PBE0-D4": 146.7}, {"member": "ZnCl2 in P4_2/nmc, COD 8103829", "note": "Its crystal is joined without end, and has no separate molecules. The series' name and static energies go by its monomer. A second DFT program, our DFT code, repeated 44 early crystals' static energies on the same structures. It differed by a mean 1.5% in r²SCAN+rVV10, but was always lower in rev-vdW-DF2: by 4 to 7% for compounds with carbon, and by up to 18% for halides.", "rev-vdW-DF2": 132.2, "r²SCAN-D4": 149.3, "r²SCAN+rVV10": 157.3, "PBE0-D4": 148.2}, {"member": "ZnCl2 in Pna2_1, COD 4343817", "note": "Its crystal is joined without end, and has no separate molecules. The series' name and static energies go by its monomer. A second DFT program, our DFT code, repeated 44 early crystals' static energies on the same structures. It differed by a mean 1.5% in r²SCAN+rVV10, but was always lower in rev-vdW-DF2: by 4 to 7% for compounds with carbon, and by up to 18% for halides.", "rev-vdW-DF2": 130.1, "r²SCAN-D4": 147.8, "r²SCAN+rVV10": 155.4, "PBE0-D4": 146.5}], "agreement": {"margin": 2.0, "all methods": {"on_each_member's_sign": {"agree": 4, "disagree": 0}, "on_each_pair's_order": {"agree": 0, "disagree": 0, "too_close_to_tell": 6}}, "r²SCAN-D4 against rev-vdW-DF2": {"on_each_member's_sign": {"agree": 4, "disagree": 0}, "on_each_pair's_order": {"agree": 0, "disagree": 0, "too_close_to_tell": 6}, "mean_difference": 17.5, "mean_absolute_difference_as_percent_of_the_mean_size": 13.4, "mean_absolute_difference_in_changes_between_members_as_percent_of_their_mean_size": null}, "r²SCAN+rVV10 against rev-vdW-DF2": {"on_each_member's_sign": {"agree": 4, "disagree": 0}, "on_each_pair's_order": {"agree": 0, "disagree": 0, "too_close_to_tell": 6}, "mean_difference": 25.3, "mean_absolute_difference_as_percent_of_the_mean_size": 19.3, "mean_absolute_difference_in_changes_between_members_as_percent_of_their_mean_size": null}, "PBE0-D4 against rev-vdW-DF2": {"on_each_member's_sign": {"agree": 4, "disagree": 0}, "on_each_pair's_order": {"agree": 0, "disagree": 0, "too_close_to_tell": 6}, "mean_difference": 16.2, "mean_absolute_difference_as_percent_of_the_mean_size": 12.4, "mean_absolute_difference_in_changes_between_members_as_percent_of_their_mean_size": null}}}, {"quantity": "the temperature at which the crystal's vapour pressure is 133 Pa, in K", "methods_and_checks": ["Plane-wave PAW DFT in VASP 6.6.1, at 520 eV, without spin–orbit coupling. rev-vdW-DF2 relaxed the crystal, with its cell and in its starting symmetry unless a mode at Γ proved clearly unstable, and the free molecule. r²SCAN-D4, r²SCAN+rVV10 and, in all but the dearest crystals, PBE0-D4 are single points on those structures. The compound is taken to stay this crystal and to evaporate whole: melting, other crystal forms, the loss of a ligand and decomposition weren't calculated, so a value doesn't show that it can be sublimed. Every method shares rev-vdW-DF2's harmonic vibrations. The crystal has no thermal expansion or disorder, which overstates the entropy of sublimation and the pressure. The gas is ideal, with one conformer and any mirror image. Above its melting point the real pressure is the liquid's, which is lower. In a check against measurements, rev-vdW-DF2 met our marks for enthalpies and temperatures, but missed our mark for changes between like compounds. They're mostly halides, carbonyls, cyclopentadienyls and β-diketonates, with no amide or alkoxide. Some vibrations, single points and gases' shapes were redone after its first scores. On 69 measured crystals the enthalpy's mean error was 13% in rev-vdW-DF2, 13% in r²SCAN-D4, 19% in r²SCAN+rVV10 and 11% in PBE0-D4, with biases of +8%, +3%, +17% and +3%. Part of that is the measurements', as two of one compound differ by 13% on average, in the 39 that have several. In rev-vdW-DF2 the change between 92 like pairs was off by 14 kJ/mol (81% of its mean size), with the right sign in 40 of the 53 changes of 10 kJ/mol or more. On 29, the kelvins at which a measured pressure is reached were off by 8%, 12%, 8% and 12%, in that order of methods, and the pressures by a mean 1.0, 1.6, 1.0 and 1.7 powers of ten. For the 16 metal-organics, hypothetical packings included, log10 of the calculated pressure over the measured one averaged +1.2, +1.9, +0.1 and +2.4, and 9 M(acac)3's entropies of sublimation were 12 to 20% too high, which r²SCAN+rVV10's high enthalpies offset. Hypothetical packings were off by 24% in 25 enthalpies and 15% in 6 temperatures, in rev-vdW-DF2. The worst temperature, ZrBr4's, was off by -44%."], "members": [{"member": "ZnCl2 in I-42d, COD 1538449", "note": "Its crystal is joined without end, and has no separate molecules. The series' name and static energies go by its monomer. A second DFT program, our DFT code, repeated 44 early crystals' static energies on the same structures. It differed by a mean 1.5% in r²SCAN+rVV10, but was always lower in rev-vdW-DF2: by 4 to 7% for compounds with carbon, and by up to 18% for halides.", "rev-vdW-DF2": 584.0, "r²SCAN-D4": 666.0, "r²SCAN+rVV10": 702.0, "PBE0-D4": 660.0}, {"member": "ZnCl2 in P2_1/c, COD 1528212", "note": "Its crystal is joined without end, and has no separate molecules. The series' name and static energies go by its monomer. A second DFT program, our DFT code, repeated 44 early crystals' static energies on the same structures. It differed by a mean 1.5% in r²SCAN+rVV10, but was always lower in rev-vdW-DF2: by 4 to 7% for compounds with carbon, and by up to 18% for halides.", "rev-vdW-DF2": 583.0, "r²SCAN-D4": 667.0, "r²SCAN+rVV10": 704.0, "PBE0-D4": 661.0}, {"member": "ZnCl2 in P4_2/nmc, COD 8103829", "note": "Its crystal is joined without end, and has no separate molecules. The series' name and static energies go by its monomer. A second DFT program, our DFT code, repeated 44 early crystals' static energies on the same structures. It differed by a mean 1.5% in r²SCAN+rVV10, but was always lower in rev-vdW-DF2: by 4 to 7% for compounds with carbon, and by up to 18% for halides.", "rev-vdW-DF2": 591.0, "r²SCAN-D4": 671.0, "r²SCAN+rVV10": 709.0, "PBE0-D4": 666.0}, {"member": "ZnCl2 in Pna2_1, COD 4343817", "note": "Its crystal is joined without end, and has no separate molecules. The series' name and static energies go by its monomer. A second DFT program, our DFT code, repeated 44 early crystals' static energies on the same structures. It differed by a mean 1.5% in r²SCAN+rVV10, but was always lower in rev-vdW-DF2: by 4 to 7% for compounds with carbon, and by up to 18% for halides.", "rev-vdW-DF2": 582.0, "r²SCAN-D4": 665.0, "r²SCAN+rVV10": 701.0, "PBE0-D4": 659.0}], "agreement": {"margin": 5.0, "all methods": {"on_each_member's_sign": {"agree": 4, "disagree": 0}, "on_each_pair's_order": {"agree": 1, "disagree": 0, "too_close_to_tell": 5}}, "r²SCAN-D4 against rev-vdW-DF2": {"on_each_member's_sign": {"agree": 4, "disagree": 0}, "on_each_pair's_order": {"agree": 1, "disagree": 0, "too_close_to_tell": 5}, "mean_difference": 82.2, "mean_absolute_difference_as_percent_of_the_mean_size": 14.1, "mean_absolute_difference_in_changes_between_members_as_percent_of_their_mean_size": null}, "r²SCAN+rVV10 against rev-vdW-DF2": {"on_each_member's_sign": {"agree": 4, "disagree": 0}, "on_each_pair's_order": {"agree": 2, "disagree": 0, "too_close_to_tell": 4}, "mean_difference": 119.0, "mean_absolute_difference_as_percent_of_the_mean_size": 20.3, "mean_absolute_difference_in_changes_between_members_as_percent_of_their_mean_size": null}, "PBE0-D4 against rev-vdW-DF2": {"on_each_member's_sign": {"agree": 4, "disagree": 0}, "on_each_pair's_order": {"agree": 2, "disagree": 0, "too_close_to_tell": 4}, "mean_difference": 76.5, "mean_absolute_difference_as_percent_of_the_mean_size": 13.1, "mean_absolute_difference_in_changes_between_members_as_percent_of_their_mean_size": null}}}]}